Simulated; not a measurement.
{"film": "borosilicate glass with four B to 15 Si", "gas": "He", "method": "Plane-wave PAW DFT in VASP 6.6.1, at Γ, in fixed periodic cells with one neutral molecule or atom of the gas. The learned potential PET-MAD-S 1.6, with D3, proposed the sites and paths, and chose the optimiser's steps. Any structure here was then relaxed on r²SCAN+rVV10's own forces, with a cutoff of 400 eV and VASP's standard PAW datasets for most non-metals. Those settings also gave the vibrations, and leave multiple bonds such as N₂'s about 1% too long. Energies are single points at those structures, with more accurate datasets and a cutoff of 600 eV, in r²SCAN+rVV10, rev-vdW-DF2, PBE0-D3(BJ) and r²SCAN. The last lacks long-range dispersion, and any of them may prefer another site or path than the first's. Spin is assumed to be absent. Energies have no zero-point or thermal term, unless they say so.", "cells": "The film is modelled by 5 periodic cells, with no surface, which were chosen from 12 for a low energy and a wide gap. Each was built from chosen groups, with no dangling bond, by Wooten, Winer and Weaire's bond switching on our own rough springs, at a chosen 2.12 g/cm³, so its chemistry is assumed, and a deposited film has more defects. The learned potential PET-MAD-S 1.6 then relaxed each, with or without a brief anneal, and kept whichever of 40 or more local disturbances lowered it, and r²SCAN+rVV10 relaxed it to zero stress. This case tried 5 of them, with their atoms relaxed again in VASP.", "check_against_measurements": "This case has no verdict of its own. r²SCAN+rVV10's medians, with zero-point energy, were compared with measurements by marks that were set beforehand. Plain, melt-quenched amorphous SiO₂ passes, against silica glass. For He, Ne, H₂, O₂, Ar and N₂ the barriers to diffusion are off by 0.11 eV (14%) on average, and the permeabilities, at 200 to 1,000 °C, by a factor of 5. With Kr too, the permeabilities' activation energies are off by 0.16 eV (19%). Ar's barriers are too high, and O₂'s and N₂'s too low. SiO₂ of ordinary density that was built by bond switching is too open: its permeabilities are about 30 times too high, and their activation energies just miss their mark of 25%. A looser set of four barriers to diffusion, whose real films may differ from these cells, is off by 44%, and misses its mark of 35%. He's in amorphous ZrSiO₄ is within 1%, and water's is too low by under 10% in SiO₂ and by about a quarter in porous SiCOH, but H₂'s in hydrogenated carbon is six times too high. Against membranes that probably have pores or defects, with no mark, the activation energies of He and H₂ in SiC:H are six to eight times too high, and in the most methylated SiCOH, He's is about 20% too high and CO₂'s a third of the measured one. So a deposited film may pass a gas far more easily than these cells do.", "known_errors": "These are of the barrier to permeation in r²SCAN+rVV10, with percentages of the values' mean size. A case's cells scatter by 0.42 eV (37%) on average, as a standard deviation, so a median of five is itself rough. In cells of 22 films, nearly all of light elements, eight k-points or single points in a second code (our DFT code) each moved it by under 0.01 eV (under 1%) on average. Relaxing at the final settings moved it by 0.02 eV (1%), mostly through one cell that fell by a fifth. In the learned potential, eight copies of the cell with one molecule lowered it by 0.04 eV (3%) on average, and by up to 0.12 eV, in the 20 that converged. A harder search from another seed gave the same value, to 0.03 eV, in 24 of 28 cells, a lower one in two, a higher one in one, and no path in one. ", "film_alone": {"atoms_in_a_cell": {"Si": 30, "B": 8, "O": 72}, "density_g_per_cm3": 2.19, "median_gap_at_Γ_eV": {"r²SCAN+rVV10": 6.21, "rev-vdW-DF2": 5.44, "PBE0-D3(BJ)": 8.28, "r²SCAN": 6.35}}, "definitions": "A cell's path is the lowest that was found on which the gas can go on without end, in any one direction, through the periodic film. A window is a narrow place between two voids, and a top is a maximum of the energy along a path. The barrier to permeation is the highest top's energy minus the free gas's, and is negative where the whole path lies below that. The barrier to diffusion is that top's energy minus the cell's lowest site's, for a gas that has come to equilibrium among the sites. The gas has to stay whole, with no new covalent bond, though it may bind to a metal's ion, and H₂O, NH₃, HF and H₂ to any cation. Nothing here includes pinholes, cracks, grain boundaries, pores wider than a cell or transport after a reaction, any of which can carry far more in a real film. The potential searched the windows, dropping any hop in which the gas reacts, and it alone shows that a path joins up. DFT converged those of its tops that could be the highest, and their rivals, and then relaxed to both sides of the highest. A ring is a loop of the film's bonds at that top. The gas is followed in straight lines from the top to the minima on both sides, and may cross the smallest ring well before or after the top, which counts only if that ring is still whole. A larger ring is also named if one was found around the gas at the top. A top's lowest vibration is taken for the one along the path, and is left out. The gas's vibrations are harmonic, with the film held. One whose force constant is negative or under 0.05 eV/Å² is listed as soft, and is raised to that wherever it's used. The film's strain energy is that of its atoms as they stand, with the gas taken away, minus the relaxed film's. Two of the film's atoms count as bonded up to 0.33 Å beyond their covalent radii's sum, but not a metal to a metal, Si or Ge, nor two cations that only share an edge. A bond is listed as broken or made only if their distance also changes by more than 0.5 Å.", "cells_with_a_value": 5, "median_barrier_to_permeation_eV": {"r²SCAN+rVV10": 0.2, "rev-vdW-DF2": 0.27, "PBE0-D3(BJ)": 0.2, "r²SCAN": 0.25}, "methods_with_dispersion_agree_on_that": {"on_the_sign": true, "spread_eV": 0.07, "as_a_percent_of_r²SCAN+rVV10's": 35}, "median_barrier_to_diffusion_eV": {"r²SCAN+rVV10": 0.24, "rev-vdW-DF2": 0.3, "PBE0-D3(BJ)": 0.26, "r²SCAN": 0.26}, "r²SCAN+rVV10's_medians_with_the_gas's_zero-point_energy_eV": {"permeation": 0.24, "diffusion": 0.27}, "rough_permeability": {"about": "By transition-state theory at each cell's highest top alone: (kT/h) × (q_top/q_gas) × exp(−E/kT) × L²/(3V) ÷ RT. E is the barrier to permeation with no zero-point energy, L the path's repeat and V the cell's volume. q_top is the partition function of the gas's vibrations there, less the lowest, and q_gas the free ideal gas's in a unit volume, both from the bottoms of their wells. Every method takes r²SCAN+rVV10's vibrations. For a dilute gas, the flux through a film is this times the difference in pressure, divided by the thickness. It leaves out other paths and tops, tunnelling, the film's own motion and any change in the film on heating. It's therefore uncertain by a power of ten at best, and by many where the barrier is high, the film is cold or the cells differ.", "median_log10_of_mol_per_m_s_Pa": {"25 °C": {"r²SCAN+rVV10": -16.7, "rev-vdW-DF2": -17.4, "PBE0-D3(BJ)": -16.7, "r²SCAN": -17.5}, "200 °C": {"r²SCAN+rVV10": -15.3, "rev-vdW-DF2": -15.7, "PBE0-D3(BJ)": -15.3, "r²SCAN": -15.8}, "400 °C": {"r²SCAN+rVV10": -14.6, "rev-vdW-DF2": -14.9, "PBE0-D3(BJ)": -14.6, "r²SCAN": -14.9}, "900 °C": {"r²SCAN+rVV10": -13.8, "rev-vdW-DF2": -14.0, "PBE0-D3(BJ)": -13.8, "r²SCAN": -14.0}}, "r²SCAN+rVV10's_in_each_cell": {"25 °C": [-14.1, -16.7, -18.0, -16.2, -19.6], "200 °C": [-13.5, -15.3, -16.2, -14.8, -17.2], "400 °C": [-13.2, -14.6, -15.2, -14.1, -15.9], "900 °C": [-12.8, -13.8, -14.2, -13.3, -14.7]}}, "by_cell": {"cell 1": {"search": "The potential tried 72 windows and relaxed 21 hops among 27 sites, in 3,876 force calls. The path repeats after 16.8 Å. DFT was run at 1 of its 5 tops, and at 0 of rival paths.", "highest_top": {"energy_above_the_free_gas_eV": {"r²SCAN+rVV10": 0.07, "rev-vdW-DF2": 0.1, "PBE0-D3(BJ)": 0.07, "r²SCAN": 0.11}, "r²SCAN+rVV10": {"it_is": "a converged saddle", "zero-point_energy_above_the_free_gas's_eV": 0.03, "gas's_wavenumbers_per_cm": [160, 340], "nearest_contacts_Å": "He···O 2.55, He···O 2.57, He···B 2.59, He···O 2.59, He···O 2.62, He···Si 2.98", "gas's_Bader_charge": -0.01, "from_its_centre_to_the_untouched_film's_nearest_atom_Å": 2.48, "film's_largest_move_Å": "O 0.08", "film's_strain_energy_eV": 0.01, "film's_bonds_changed": "none", "film's_atoms_within_4_Å_of_that_centre": "O 0.49 2.25 -1.11; O -0.82 -1.91 1.51; B 0.54 -1.97 1.60; O -0.65 0.32 -2.49; O 1.27 -0.93 2.10; Si -0.62 1.91 -2.21; O 0.75 1.67 2.60; B 1.67 2.74 -0.70; Si 1.43 0.29 3.13; O 2.80 1.96 -0.72; O 1.16 -3.10 1.17; O -2.05 2.45 -1.67; O 0.41 -2.08 -2.94; Si -0.64 -0.95 -3.47; Si -1.77 -3.24 1.36"}}, "barrier_to_diffusion_eV": {"r²SCAN+rVV10": 0.11, "rev-vdW-DF2": 0.16, "PBE0-D3(BJ)": 0.12, "r²SCAN": 0.12}, "the_step_across_that_top_in_r²SCAN+rVV10": {"gas's_move_Å": 5.1, "film's_largest_move_Å": 0.1, "smallest_ring_found_that_the_gas_passes_through": "Si₈B₂O₁₀", "top_above_the_minima_on_its_two_sides,_at_the_relaxations'_settings_eV": [0.11, 0.1]}}, "cell 2": {"search": "The potential tried 73 windows and relaxed 26 hops among 26 sites, in 8,055 force calls. The path repeats after 11.8 Å. DFT was run at 3 of its 4 tops, and at 3 of rival paths.", "highest_top": {"energy_above_the_free_gas_eV": {"r²SCAN+rVV10": 0.2, "rev-vdW-DF2": 0.24, "PBE0-D3(BJ)": 0.2, "r²SCAN": 0.25}, "r²SCAN+rVV10": {"it_is": "a converged saddle", "zero-point_energy_above_the_free_gas's_eV": 0.04, "gas's_wavenumbers_per_cm": [160, 430], "nearest_contacts_Å": "He···O 2.34, He···O 2.45, He···O 2.47, He···B 2.72, He···Si 2.90, He···O 2.91", "gas's_Bader_charge": -0.02, "from_its_centre_to_the_untouched_film's_nearest_atom_Å": 1.99, "film's_largest_move_Å": "O 0.35", "film's_strain_energy_eV": 0.06, "film's_bonds_changed": "none", "film's_atoms_within_4_Å_of_that_centre": "O 1.18 -1.50 -1.36; O 0.05 1.45 1.97; O -2.18 1.05 0.54; B 0.78 -0.82 -2.47; Si -1.56 1.47 1.96; O 1.12 0.48 -2.65; O -2.18 0.55 -2.05; Si -2.62 1.60 -0.91; Si 2.59 -1.78 -0.63; O 2.21 -0.01 2.34; O 2.36 -2.17 0.89; Si 1.50 1.40 2.66; O -2.06 0.38 3.02; O 3.57 -0.50 -0.75; Si 2.28 -1.61 2.40; O 0.08 -1.51 -3.42; O -1.90 3.04 -1.11; B -2.64 -0.50 -2.79"}}, "barrier_to_diffusion_eV": {"r²SCAN+rVV10": 0.24, "rev-vdW-DF2": 0.3, "PBE0-D3(BJ)": 0.26, "r²SCAN": 0.26}, "the_step_across_that_top_in_r²SCAN+rVV10": {"gas's_move_Å": 4.1, "film's_largest_move_Å": 0.1, "smallest_ring_found_that_the_gas_passes_through": "Si₉BO₁₀", "larger_ring_found_around_the_gas_at_the_top": "Si₈B₃O₁₁", "top_above_the_minima_on_its_two_sides,_at_the_relaxations'_settings_eV": [0.17, 0.26]}}, "cell 3": {"search": "The potential tried 73 windows and relaxed 22 hops among 23 sites, in 8,522 force calls. The path repeats after 11.7 Å. DFT was run at 1 of its 3 tops, and at 3 of rival paths.", "highest_top": {"energy_above_the_free_gas_eV": {"r²SCAN+rVV10": 0.27, "rev-vdW-DF2": 0.3, "PBE0-D3(BJ)": 0.27, "r²SCAN": 0.31}, "r²SCAN+rVV10": {"it_is": "a converged saddle", "zero-point_energy_above_the_free_gas's_eV": 0.04, "gas's_wavenumbers_per_cm": [210, 480], "nearest_contacts_Å": "He···O 2.26, He···O 2.38, He···O 2.40, He···B 2.73, He···Si 2.74, He···O 2.81", "gas's_Bader_charge": -0.02, "from_its_centre_to_the_untouched_film's_nearest_atom_Å": 2.07, "film's_largest_move_Å": "O 0.20", "film's_strain_energy_eV": 0.07, "film's_bonds_changed": "none", "film's_atoms_within_4_Å_of_that_centre": "O -1.85 -1.20 -0.47; O 2.09 -0.25 1.11; O 1.64 1.75 -0.04; B 2.34 1.07 0.91; Si 0.36 2.70 -0.27; O -0.48 2.28 -1.57; O -0.57 2.62 1.06; O -2.64 1.06 0.78; Si -3.09 -0.34 0.12; O -0.01 -2.63 -1.70; Si -1.57 -2.30 -1.62; O 2.04 -1.54 -2.22; B 1.33 -2.65 -1.87; Si -2.10 2.39 1.53; Si 2.99 -1.58 1.05; O 1.93 -2.80 1.09; Si -1.18 2.13 -3.02; O -2.42 1.13 -2.88"}}, "barrier_to_diffusion_eV": {"r²SCAN+rVV10": 0.3, "rev-vdW-DF2": 0.36, "PBE0-D3(BJ)": 0.31, "r²SCAN": 0.32}, "the_step_across_that_top_in_r²SCAN+rVV10": {"gas's_move_Å": 4.7, "film's_largest_move_Å": 0.1, "smallest_ring_found_that_the_gas_passes_through": "Si₆B₂O₈", "top_above_the_minima_on_its_two_sides,_at_the_relaxations'_settings_eV": [0.18, 0.29]}}, "cell 4": {"search": "The potential tried 74 windows and relaxed 27 hops among 23 sites, in 7,227 force calls. The path repeats after 20.0 Å. DFT was run at 3 of its 10 tops, and at 1 of rival paths.", "highest_top": {"energy_above_the_free_gas_eV": {"r²SCAN+rVV10": 0.19, "rev-vdW-DF2": 0.27, "PBE0-D3(BJ)": 0.19, "r²SCAN": 0.24}, "r²SCAN+rVV10": {"it_is": "a converged saddle", "zero-point_energy_above_the_free_gas's_eV": 0.04, "gas's_wavenumbers_per_cm": [170, 430], "nearest_contacts_Å": "He···O 2.36, He···O 2.44, He···O 2.56, He···O 2.65, He···Si 2.66, He···O 2.77", "gas's_Bader_charge": -0.02, "from_its_centre_to_the_untouched_film's_nearest_atom_Å": 2.14, "film's_largest_move_Å": "O 0.23", "film's_strain_energy_eV": 0.06, "film's_bonds_changed": "none", "film's_atoms_within_4_Å_of_that_centre": "O 1.78 1.53 0.22; O -0.73 -1.96 -1.25; O -1.76 -1.51 1.10; O -0.46 2.02 1.65; Si -2.08 -1.59 -0.48; O -2.60 -0.12 -0.95; Si 0.94 2.58 1.10; B -2.19 0.78 -1.91; Si 3.12 0.65 0.11; O 1.24 -1.31 -2.75; O 3.12 -0.48 1.27; O -1.51 0.39 -3.04; O 3.15 0.01 -1.39; Si -0.03 -2.29 -2.66; O -2.51 2.10 -1.79; Si 2.74 -1.33 -2.17; Si -2.62 -1.32 2.45; O 2.81 -2.50 -1.06; O 0.63 3.87 0.16"}}, "barrier_to_diffusion_eV": {"r²SCAN+rVV10": 0.24, "rev-vdW-DF2": 0.3, "PBE0-D3(BJ)": 0.23, "r²SCAN": 0.24}, "the_step_across_that_top_in_r²SCAN+rVV10": {"gas's_move_Å": 6.0, "film's_largest_move_Å": 0.1, "smallest_ring_found_that_the_gas_passes_through": "Si₈O₈", "top_above_the_minima_on_its_two_sides,_at_the_relaxations'_settings_eV": [0.21, 0.25]}}, "cell 5": {"search": "The potential tried 74 windows and relaxed 26 hops among 26 sites, in 10,498 force calls. The path repeats after 11.5 Å. DFT was run at 3 of its 3 tops, and at 1 of rival paths.", "highest_top": {"energy_above_the_free_gas_eV": {"r²SCAN+rVV10": 0.35, "rev-vdW-DF2": 0.45, "PBE0-D3(BJ)": 0.33, "r²SCAN": 0.4}, "r²SCAN+rVV10": {"it_is": "a converged saddle", "zero-point_energy_above_the_free_gas's_eV": 0.05, "gas's_wavenumbers_per_cm": [210, 530], "nearest_contacts_Å": "He···O 2.23, He···O 2.30, He···O 2.35, He···O 2.63, He···B 2.66, He···Si 2.91", "gas's_Bader_charge": -0.02, "from_its_centre_to_the_untouched_film's_nearest_atom_Å": 1.99, "film's_largest_move_Å": "O 0.36", "film's_strain_energy_eV": 0.1, "film's_bonds_changed": "none", "film's_atoms_within_4_Å_of_that_centre": "O 0.58 -2.15 0.00; O -1.33 1.87 -0.18; O 1.02 2.11 -0.22; O -1.65 -1.57 1.32; B -0.21 2.61 -0.46; Si -0.48 -2.66 1.10; Si 2.31 2.05 0.74; Si -2.15 -0.47 2.39; O 1.80 -1.45 -2.29; Si 1.49 -2.64 -1.24; O -0.88 0.07 3.25; O -2.91 0.70 1.56; Si -2.48 2.13 0.92; O 1.86 1.76 2.27; O 3.32 0.93 0.15; O 0.22 -2.92 2.53; O -0.33 3.84 -1.04"}}, "barrier_to_diffusion_eV": {"r²SCAN+rVV10": 0.4, "rev-vdW-DF2": 0.52, "PBE0-D3(BJ)": 0.38, "r²SCAN": 0.41}, "the_step_across_that_top_in_r²SCAN+rVV10": {"gas's_move_Å": 5.1, "film's_largest_move_Å": 0.1, "smallest_ring_found_that_the_gas_passes_through": "Si₈B₂O₁₀", "top_above_the_minima_on_its_two_sides,_at_the_relaxations'_settings_eV": [0.42, 0.31]}}}, "run_times": ["r²SCAN+rVV10 relaxation and vibrations of the free gas, in VASP (1 atoms): 45 s on 16 vCPUs (AMD EPYC).", "single points in r²SCAN+rVV10, then rev-vdW-DF2, then r²SCAN, then PBE0-D3(BJ), in VASP, 16 runs (1 to 111 atoms): 185 to 1,698 s each on 16 vCPUs (AMD EPYC, Intel Xeon).", "r²SCAN+rVV10 relaxation of the film alone, in VASP, 7 runs (110 atoms): 258 to 868 s each on 16 vCPUs (AMD EPYC, Intel Xeon).", "the search for sites and paths with the learned potential PET-MAD-S 1.6, 5 runs (111 atoms): 549 to 1,742 s each on 16 vCPUs (AMD EPYC, Intel Xeon).", "r²SCAN+rVV10 relaxation of the gas at a site, in VASP, 20 runs (111 atoms): 149 to 929 s each on 16 vCPUs (AMD EPYC, Intel Xeon).", "r²SCAN+rVV10 search for the saddle at a top, in VASP, 19 runs (111 atoms): 319 to 698 s each on 16 vCPUs (AMD EPYC, Intel Xeon).", "r²SCAN+rVV10 relaxations from both sides of the highest top, in VASP, 5 runs (111 atoms): 719 to 1,548 s each on 16 vCPUs (AMD EPYC).", "single points in r²SCAN+rVV10, in VASP, 10 runs (110 atoms): 224 to 349 s each on 16 vCPUs (AMD EPYC, Intel Xeon).", "r²SCAN+rVV10 vibrations of the gas in the held film, in VASP, 10 runs (111 atoms): 267 to 432 s each on 16 vCPUs (AMD EPYC, Intel Xeon)."]}